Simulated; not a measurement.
{"title": "Selective deposition: TiCl₄ [titanium tetrachloride] on a layer of the inhibitor SiMe₂(NMe₂)₂ [bis(dimethylamino)dimethylsilane] on amorphous SiO₂ with 4.1 OH per nm²", "layer": {"each_molecule_binds_by": "SiMe₂(NMe₂)₂ + H* → SiC₄H₁₂N* + C₂H₇N", "molecules_in_the_full_cell": 3, "molecules_per_nm2": 2.1, "note": "The layer is taken as given here, whether or not it would form and last at a process's temperature."}, "notation": "A star marks what is bound to the surface, and an inhibitor's group is written as its formula in square brackets.", "series": [{"series": "Selective deposition: TiCl₄ [titanium tetrachloride] on a layer of SiMe₂(NMe₂)₂ [bis(dimethylamino)dimethylsilane] on each surface", "what_changes": "the surface"}, {"series": "Selective deposition: each precursor on a layer of SiMe₂(NMe₂)₂ [bis(dimethylamino)dimethylsilane] on amorphous SiO₂ with 4.1 OH per nm²", "what_changes": "the precursor"}, {"series": "Selective deposition: TiCl₄ [titanium tetrachloride] on a layer of each inhibitor on amorphous SiO₂ with 4.1 OH per nm²", "what_changes": "the inhibitor"}], "method": {"slab": "The slab was cut from a glass that the learned potential PET-MAD-S 1.6 quenched from the melt, and that r²SCAN+rVV10 relaxed to zero stress. Its lower part is held, and the cut bonds there are capped with H or OH. That potential chose which silanols to condense, and annealed the top, and r²SCAN+rVV10 then chose among several forms. Learned potentials proposed the layer's packing. For this record DFT relaxed all but the 34 held atoms of the slab's 152 (Si₃₂C₁₂H₄₅N₃O₆₀), in a periodic cell of 12.05 by 12.04 Å at 91° (1.45 nm²) that is 30 Å high. Those atoms and that height are the full layer's.", "dft": "Plane-wave PAW DFT, with a cutoff of 540 eV (around which the plane waves fade out), the Γ point alone, Gaussian smearing of 0.01 eV and a dipole correction. Each gas is one molecule in a box, at the same cutoff. Structures were converged on r²SCAN+rVV10's own forces, to 0.05 eV/Å, or at worst 0.1, unless a doubt says otherwise, by our optimiser, in which a learned potential only chooses the next point. Each energy is then a single point with a search for lower electronic states, magnetic ones included. The values in HSE06-D3(BJ), optB88-vdW and rev-vdW-DF2 are such single points on r²SCAN+rVV10's structures, and not those methods' own minima or saddles.", "search": "The structures were proposed by the potential PET-MAD (PET-MAD-S 1.6, learned from r²SCAN without spin), with D3(BJ) added. For binding, the whole precursor was dropped on the layer from up to 32 starts, and the lowest were briefly annealed with the layer. A reaction's own start counts as bound too, unless the potential's way in to it has a hump that would hinder it. A lower start behind such a hump is noted, or listed as a reaction if it binds by over 1.8 eV. Each search's energies count from the lowest, in DFT, of a few forms of the layer alone, among them any lower one that it had itself made. These reactions were searched, unless a note says otherwise: up to three sorts with the face itself, at the roomiest places that the layer leaves, and the likeliest of a few sorts of attack on the inhibitor. For each, the precursor was lowered into the layer from up to 32 starts, held with its bonds half made, and annealed. The lowest structures were climbed to saddles, or scanned along those bonds. Where the top was low, the precursor was also drawn back out by stages, to look for a higher point on its way in. DFT then converged the best path's top and its products, but didn't follow the path between them. A saddle has a negative curvature in DFT along the reacting bonds, and may have soft unstable motions besides. Where none was reached, the top is a structure that springs held, without the springs' energy, which can lie above or below the true saddle. Where the way in has a top too, the values are for the one whose free energy at 500 K is estimated to be higher, and each rate takes whichever is higher by its own method and temperature. A second learned potential also annealed some of the best structures, and its structure is used where DFT found that clearly lower. A lower pose or path, or another reaction altogether, may exist.", "states": "All of these are r²SCAN+rVV10's, unless a key names another method. An atom's number is its place in the cell, and a bonded neighbour is any atom within about 1.3 times the sum of the covalent radii, which at a saddle can be a mere contact. Energies count from the surface before the step, with any arriving gas far away. A slab's gap and edges are those of the whole thin slab at its k-points, surface states and underside included, so they aren't the material's own. The dipole is the whole cell's, and is positive where its positive end is on top. The room above a site is the mean distance to the inhibitors' nearest heavy atom from points 1.5, 3 and 4.5 Å above it, each counted up to 6 Å. Positions are those of the precursor and the atoms that hold it, with the vacuum along +z.", "rates": "Rates are by transition-state theory, from each named method's energies on r²SCAN+rVV10's structures, with a value for each temperature. The spread is the range of the methods' logarithms. rev-vdW-DF2 and optB88-vdW are close kin, so their agreement shows little. Gases are ideal, with their translation, rigid rotation, symmetry number and spin. Calculated vibrations are r²SCAN+rVV10's harmonic ones, of the whole molecule and of the surface's light atoms that it engages. A small imaginary one counts as real, and any under 50 cm⁻¹ is raised to that. Estimated vibrations come from a rule of ours, which turns a gas's rigid motions into soft vibrations and is fitted to calculated ones, so their prefactors are only typical ones. On 919 calculated states, most of them outside that fit, it misses the free energy's thermal part by 12% on average (about 13-fold in a rate at 280 °C), and by far more with bulky ligands, so it's shifted to match a like calculated state where there is one. Every site is taken to cover 0.2 nm², to match the calculated one, to ignore its neighbours and to trap each molecule that strikes it while it's empty. Desorption follows from that by detailed balance. “At once” marks a constant over kT/h, about 10¹³ s⁻¹, where this theory fails and no spread is given. A reaction's rate is how fast an unreacted site is converted for good, if that were its only reaction. A product can fall back until its by-product leaves, or until a further step uses it up, which is assumed to take a second. Only the time that a site spends unreacted is counted, so a rate can exceed that step's. The rate includes the wait for a molecule, so it can't exceed the collisions, and methods that all reach that limit may still differ on the barrier. Tunnelling, other conformers and a weakly bound molecule's free gliding are left out, so the spread isn't the whole error. These are single steps on an ideal face, and not rates of growth."}, "known_errors": ["This method's transition states missed our check against measurements: r²SCAN+rVV10 put 18 of 19, mostly of small molecules on silicon and metals, lower against the gas than experiments do, and was off by 0.38 eV on average (76% of their mean size, or 3.7 decades in a rate at 250 °C), and rev-vdW-DF2 by 0.30 eV (59%). A second check judged r²SCAN+rVV10's mean errors by pass marks that we fixed beforehand. Its measurements are mostly of small molecules, and its desorptions mostly of weakly bound ones, near 200 K. The 55 free-energy barriers to desorption from metals were 22% off, mostly too high, which passes, but is no better than guessing one value for all (rev-vdW-DF2 was 30% off, mostly too low, and misses). Without Au and Ag r²SCAN+rVV10's error is 32%, which would miss. The 31 on bare oxides and graphite were 18% off, which passes (rev-vdW-DF2 was 29% off, and misses). The 20 prefactors of desorption were 1.5 decades off, mostly too high, which only just passes, but is no better than guessing one value for all. The 16 free-energy barriers to a first reaction on metals were 26% off, mostly too low, which misses (rev-vdW-DF2 was 26% off, mostly too low, and misses). The 14 free-energy barriers to a layer's decomposition on metals were 51% off, mostly too high, which misses, and is no better than guessing one value for all (rev-vdW-DF2 was 50% off, and misses). The worst was four times too high, in a perfect layer that left its fragments no free site, and 3 more layers gave no value. The 10 chances that a precursor reacts at a collision were 4.2 decades off, too high in 8, which misses, and is no better than guessing one value for all (rev-vdW-DF2 was 4.0 decades off, too high in 8, and misses). About half of those references are our estimates from the dose that saturates a face, whereas the calculation is for its best site. The 12 chances that H₂ or CH₄ reacts at a collision with a metal were 1.6 decades off, too high in 12, which passes (rev-vdW-DF2 was 1.0 decades off, too high in 10, and passes). The 43 full layers' densities were 27% off, which misses. On metals the outcome was right for 42 of 43 molecules that react on heating, and 18 of 27 that leave whole, which misses. Another 5 of its slowest cases hadn't ended. No rate was checked for a precursor of Mo, Ru or Hf, on a native oxide, or for any precursor on a layer.", "The layer is one packing in a small periodic cell, on an ideal slab, and a missing molecule repeats in every cell. A real layer has a range of gaps, and boundaries and dirt, and can spread aside to make room. A co-reactant can also change it, as by hydrolysing a silane's remaining ligands. So these numbers don't say whether a real film grows. No barrier in a layer has been checked against a measurement.", "Forty cases on layers were searched again, from another seed and with twice the effort. In r²SCAN+rVV10, 76 bound states moved by 0.06 eV on average (5% of the binding), and three were lower by 0.2 to 0.9 eV. 126 reactions' tops moved by 0.15 eV (13% of their mean distance from the gas's level): 12 were lower by 0.2 to 1.3 eV, and 14 higher by 0.2 to 1.0. So the fastest rate at 250 °C moved over a hundredfold on 17 of 75 faces. Both searches share their potentials and their rules for sites, and can miss the same path.", "Outside the rates, energies are electronic ones, extrapolated to no smearing, with no zero-point, thermal or entropy terms and no spin–orbit coupling. They hold for this slab and coverage, and the slab's size wasn't varied for this case.", "These are calculated steps on ideal slabs, and no forecast of whether or where a film grows, even where the methods agree. A rule that we built on such steps called 22 of 50 published cases of selective deposition rightly (44%), where always saying “no selectivity” gets 25.", "The SiO₂ slab isn't in its lowest form. The values here count from the slab as it was prepared, unless they say otherwise."], "doubts": ["This is one patch of 1.5 nm² of one glass, whose sites differ from each other and from other patches'. It has strained small rings, and hollows about 5 Å deep."], "on_the_full_layer": {"the_layer_alone": {"room_above_the_roomiest_site_Å": 3.6, "gap_eV": {"r²SCAN+rVV10": 3.87, "HSE06-D3(BJ)": 4.78}, "band_edges_from_the_vacuum_eV": {"r²SCAN+rVV10": {"highest_filled": -5.0, "lowest_empty": -1.13}, "HSE06-D3(BJ)": {"highest_filled": -5.66, "lowest_empty": -0.88}}, "dipole_e_Å": 0.12}, "binding": {"value": {"quantity": "adsorption energy of the whole precursor, which is negative where it binds", "eV": {"r²SCAN+rVV10": -0.68, "HSE06-D3(BJ)": -0.65, "optB88-vdW": -0.64, "rev-vdW-DF2": -0.39}, "agreement": "The slab's 4 methods with dispersion agree on the sign, and span 0.29 eV, or 43% of r²SCAN+rVV10's value."}, "held_by": "bonding of its Ti to the face's O, bonding of its Ti to an inhibitor's N and hydrogen bonding of its Cl to the face's H", "shortest_distances_Å": {"its Cl to the face's H": 2.4, "its Ti to an inhibitor's N": 2.53, "its Ti to the face's O": 2.18}, "height_of_its_Ti_above_the_undisturbed_layer's_highest_heavy_atom_Å": -0.5, "bader_charge_of_the_bound_molecule_e": -0.14}, "reactions": [{"sort": "exchange of its Cl with the face's O–H", "equation": "O–H* + TiCl₄ → O–TiCl₃* + HCl"}, {"sort": "an attack across the Si–O bond that anchors the inhibitor", "equation": "O–[C₄H₁₂NSi]* + TiCl₄ → O–TiCl₃* + [C₄H₁₂NSi]Cl"}], "rates": {"celsius": [150, 250, 350], "gas_pressure_Pa": 10, "log10_collisions_with_a_site_per_second": [4.3, 4.2, 4.2], "the_whole_molecule": {"vibrations": "estimated", "entropy_of_adsorption_J_per_mol_K_at_250_C_and_1_bar": -180, "desorption": {"log10_prefactor_per_second_at_250_C": 17.4, "arrhenius_activation_energy_eV_at_250_C": {"r²SCAN+rVV10": 0.66, "optB88-vdW": 0.61, "HSE06-D3(BJ)": 0.62}, "log10_rate_constant_per_second": {"r²SCAN+rVV10": [9.6, 11.1, 12.1], "rev-vdW-DF2": ["at once", "at once", "at once"], "optB88-vdW": [10.1, 11.5, 12.5], "HSE06-D3(BJ)": [10.0, 11.4, 12.4]}}, "log10_share_of_sites_taken_if_it_did_not_react": {"r²SCAN+rVV10": [-5.3, -6.9, -7.9], "rev-vdW-DF2": [-8.8, -9.7, -10.3], "optB88-vdW": [-5.9, -7.3, -8.3], "HSE06-D3(BJ)": [-5.7, -7.2, -8.2], "spread": [3.5, 2.8, 2.4]}}, "reactions": [{"equation": "O–H* + TiCl₄ → O–TiCl₃* + HCl"}, {"equation": "O–[C₄H₁₂NSi]* + TiCl₄ → O–TiCl₃* + [C₄H₁₂NSi]Cl, where the inhibitor's group is in square brackets", "vibrations": "estimated", "over_its_transition_state_from_the_bound_molecule": {"log10_prefactor_per_second_at_250_C": 13.1, "log10_rate_constant_per_second": {"r²SCAN+rVV10": [-7.3, -3.4, -0.8], "rev-vdW-DF2": [-6.1, -2.4, 0.1], "optB88-vdW": [-6.9, -3.1, -0.5], "HSE06-D3(BJ)": [-7.5, -3.6, -0.9], "spread": [1.4, 1.2, 1.0]}}, "log10_rate_per_site_per_second_if_it_were_the_only_reaction": {"r²SCAN+rVV10": [-12.6, -10.3, -8.7], "rev-vdW-DF2": [-14.9, -12.1, -10.2], "optB88-vdW": [-12.7, -10.4, -8.8], "HSE06-D3(BJ)": [-13.2, -10.8, -9.1], "spread": [2.3, 1.8, 1.5]}}]}}, "on_the_layer_with_one_molecule_missing": {"the_layer_alone": {"room_above_the_roomiest_site_Å": 5.0, "gap_eV": {"r²SCAN+rVV10": 3.87, "HSE06-D3(BJ)": 4.79}, "band_edges_from_the_vacuum_eV": {"r²SCAN+rVV10": {"highest_filled": -5.25, "lowest_empty": -1.38}, "HSE06-D3(BJ)": {"highest_filled": -5.95, "lowest_empty": -1.16}}, "dipole_e_Å": -0.1}, "binding": {"origin": "It was proposed on the full layer, and DFT began from that layer's structures less the missing molecule, since the search here had found nothing as low.", "value": {"quantity": "adsorption energy of the whole precursor, which is negative where it binds", "eV": {"r²SCAN+rVV10": -0.55, "HSE06-D3(BJ)": -0.58, "optB88-vdW": -0.51, "rev-vdW-DF2": -0.27}, "agreement": "The slab's 4 methods with dispersion agree on the sign, and span 0.31 eV, or 56% of r²SCAN+rVV10's value."}, "held_by": "bonding of its Ti to the face's O, bonding of its Ti to an inhibitor's N and hydrogen bonding of its Cl to the face's H", "shortest_distances_Å": {"its Cl to the face's H": 2.43, "its Ti to an inhibitor's N": 2.48, "its Ti to the face's O": 2.18}, "height_of_its_Ti_above_the_undisturbed_layer's_highest_heavy_atom_Å": -0.8, "bader_charge_of_the_bound_molecule_e": -0.14, "notes_on_the_results": {"doubts": ["The search met a form of the layer that lies 0.30 eV below the one that it was given, and its energies count from that."]}}, "reactions": [{"sort": "exchange of its Cl with the face's O–H", "equation": "O–H* + TiCl₄ → O–TiCl₃* + HCl", "outcome": "It was proposed on the full layer, and DFT began from that layer's structures less the missing molecule, since the search here had found nothing as low. DFT converged a saddle.", "doubts": ["Its way in between the inhibitors wasn't followed all the way from the gas, and may have a higher point.", "Some of these results are doubtful; see the notes after them."], "values": [{"quantity": "energy of the saddle, from the layer and the gas apart", "eV": {"r²SCAN+rVV10": -0.03, "HSE06-D3(BJ)": -0.01, "optB88-vdW": -0.03, "rev-vdW-DF2": 0.2}, "agreement": "The slab's 4 methods with dispersion lie on both sides of zero, and span 0.23 eV."}, {"quantity": "barrier, from the bound precursor to the saddle", "eV": {"r²SCAN+rVV10": 0.53, "HSE06-D3(BJ)": 0.57, "optB88-vdW": 0.48, "rev-vdW-DF2": 0.47}, "agreement": "The slab's 4 methods with dispersion span 0.10 eV, or 19% of r²SCAN+rVV10's value."}, {"quantity": "reaction energy with all the products on the surface, from the layer and the gas apart", "eV": {"r²SCAN+rVV10": -0.15, "HSE06-D3(BJ)": -0.17, "optB88-vdW": -0.19, "rev-vdW-DF2": 0.06}, "agreement": "The slab's 4 methods with dispersion disagree on the sign, and span 0.25 eV, or 167% of r²SCAN+rVV10's value."}, {"quantity": "reaction energy with its last product in the gas, from the layer and the gas apart", "eV": {"r²SCAN+rVV10": 0.14, "HSE06-D3(BJ)": 0.05, "optB88-vdW": 0.1, "rev-vdW-DF2": 0.27}, "agreement": "The slab's 4 methods with dispersion agree on the sign, and span 0.22 eV, or 157% of r²SCAN+rVV10's value."}], "states": [{"state": "the reaction's top", "energy_eV": -0.03, "lengths_Å": {"H98–Cl137": 1.59, "Ti136–O97": 1.98, "O97–H98": 1.16, "Ti136–Cl137": 3.41}, "height_of_its_Ti_above_the_undisturbed_layer's_highest_heavy_atom_Å": -1.2, "bonded_neighbours_Å": {"O97": "H98 1.16, Si74 1.66, Ti136 1.98", "H98": "O97 1.16, Cl137 1.59", "Ti136": "O97 1.98, Cl140 2.17, Cl138 2.22, Cl139 2.22, N110 2.36", "Cl137": "H98 1.59"}, "bader_charges_e": {"O97": -1.44, "H98": 0.55, "Ti136": 2.12, "Cl137": -0.65}, "gap_eV": {"r²SCAN+rVV10": 0.78, "HSE06-D3(BJ)": 1.91}, "dipole_e_Å": -0.26}, {"state": "the products on the surface", "energy_eV": -0.15, "lengths_Å": {"H98–Cl137": 1.32, "Ti136–O97": 1.84, "O97–H98": 2.64, "Ti136–Cl137": 3.26}, "height_of_its_Ti_above_the_undisturbed_layer's_highest_heavy_atom_Å": -1.1, "bonded_neighbours_Å": {"O97": "Si74 1.61, Ti136 1.84", "H98": "Cl137 1.32", "Ti136": "O97 1.84, Cl140 2.20, Cl139 2.24, Cl138 2.26, N110 2.43", "Cl137": "H98 1.32"}, "bader_charges_e": {"O97": -1.42, "H98": 0.41, "Ti136": 2.15, "Cl137": -0.41}, "gap_eV": {"r²SCAN+rVV10": 1.4, "HSE06-D3(BJ)": 2.55}, "dipole_e_Å": -0.55}, {"state": "the surface without what leaves", "energy_eV": 0.14, "lengths_Å": {"Ti136–O97": 1.81}, "height_of_its_Ti_above_the_undisturbed_layer's_highest_heavy_atom_Å": -1.1, "bonded_neighbours_Å": {"O97": "Si74 1.62, Ti136 1.81", "Ti136": "O97 1.81, Cl140 2.22, Cl138 2.24, Cl139 2.25, N110 2.39"}, "bader_charges_e": {"O97": -1.4, "Ti136": 2.14}, "gap_eV": {"r²SCAN+rVV10": 1.6, "HSE06-D3(BJ)": 2.76}, "dipole_e_Å": -0.21}], "positions_Å": {"the reaction's top": "Si74 7.38 1.88 14.76; O97 7.29 2.80 16.14; H98 8.34 2.97 16.59; N110 6.04 4.84 17.74; Ti136 6.32 2.49 17.84; Cl137 9.66 3.07 17.48; Cl138 6.57 2.80 20.02; Cl139 7.09 0.41 17.92; Cl140 4.22 2.11 17.42"}, "notes_on_the_results": {"doubts": ["Its saddle wasn't followed down to the reactants and the products.", "Its saddle is so flat that the precursor's and the reacting atoms' vibrations show no unstable mode, so it may be only a shoulder.", "The search met a form of the layer that lies 0.30 eV below the one that it was given, and its energies count from that."]}}, {"sort": "an attack across the Si–O bond that anchors the inhibitor", "equation": "O–[C₄H₁₂NSi]* + TiCl₄ → O–TiCl₃* + [C₄H₁₂NSi]Cl", "outcome": "DFT converged a saddle, which in the learned potential leads from the whole precursor to the products. On the way in between the inhibitors, the potential found no hump that lay above both its own top of the reaction and a level 1.1 eV under the gas.", "values": [{"quantity": "energy of the saddle, from the layer and the gas apart", "eV": {"r²SCAN+rVV10": 1.27, "HSE06-D3(BJ)": 1.26, "optB88-vdW": 1.1, "rev-vdW-DF2": 1.35}, "agreement": "The slab's 4 methods with dispersion agree on the sign, and span 0.25 eV, or 20% of r²SCAN+rVV10's value."}, {"quantity": "barrier, from the bound precursor to the saddle", "eV": {"r²SCAN+rVV10": 1.82, "HSE06-D3(BJ)": 1.84, "optB88-vdW": 1.61, "rev-vdW-DF2": 1.62}, "agreement": "The slab's 4 methods with dispersion span 0.23 eV, or 13% of r²SCAN+rVV10's value."}, {"quantity": "reaction energy with all the products on the surface, from the layer and the gas apart", "eV": {"r²SCAN+rVV10": 0.09, "HSE06-D3(BJ)": -0.06, "optB88-vdW": -0.1, "rev-vdW-DF2": 0.15}, "agreement": "The slab's 4 methods with dispersion disagree on the sign, and span 0.25 eV, about a value near zero."}, {"quantity": "reaction energy with its last product in the gas, from the layer and the gas apart", "eV": {"r²SCAN+rVV10": 0.44, "HSE06-D3(BJ)": 0.27, "optB88-vdW": 0.44, "rev-vdW-DF2": 0.43}, "agreement": "The slab's 4 methods with dispersion agree on the sign, and span 0.17 eV, or 39% of r²SCAN+rVV10's value."}], "states": [{"state": "the reaction's top", "energy_eV": 1.27, "lengths_Å": {"Si118–Cl137": 2.59, "Ti136–O99": 2.08, "Si118–O99": 2.18, "Ti136–Cl137": 2.41}, "height_of_its_Ti_above_the_undisturbed_layer's_highest_heavy_atom_Å": -1.3, "bonded_neighbours_Å": {"O99": "Si79 1.63, Si118 2.18, Ti136 2.08", "Si118": "N128 1.71, C119 1.84, C123 1.87, O99 2.18, Cl137 2.59", "Ti136": "O99 2.08, O80 2.38, Cl140 2.21, Cl139 2.21, Cl138 2.23, Cl137 2.41", "Cl137": "Ti136 2.41, Si118 2.59"}, "bader_charges_e": {"O99": -1.54, "Si118": 2.91, "Ti136": 2.12, "Cl137": -0.64}, "gap_eV": {"r²SCAN+rVV10": 1.12, "HSE06-D3(BJ)": 2.28}, "dipole_e_Å": -0.74}, {"state": "the products on the surface", "energy_eV": 0.09, "lengths_Å": {"Si118–Cl137": 2.12, "Ti136–O99": 1.82, "Si118–O99": 3.66, "Ti136–Cl137": 2.97}, "height_of_its_Ti_above_the_undisturbed_layer's_highest_heavy_atom_Å": -1.0, "bonded_neighbours_Å": {"O99": "Si79 1.64, Ti136 1.82", "Si118": "N128 1.73, C119 1.84, C123 1.85, Cl137 2.12", "Ti136": "O99 1.82, Cl138 2.19, Cl139 2.20, Cl140 2.21", "Cl137": "Si118 2.12"}, "bader_charges_e": {"O99": -1.39, "Si118": 3.0, "Ti136": 2.12, "Cl137": -0.79}, "gap_eV": {"r²SCAN+rVV10": 1.13, "HSE06-D3(BJ)": 2.27}, "dipole_e_Å": -0.53}, {"state": "the surface without what leaves", "energy_eV": 0.44, "lengths_Å": {"Ti136–O99": 1.75}, "height_of_its_Ti_above_the_undisturbed_layer's_highest_heavy_atom_Å": -2.0, "bonded_neighbours_Å": {"O99": "Si79 1.63, Ti136 1.75", "Ti136": "O99 1.75, Cl138 2.18, Cl139 2.18, Cl140 2.21"}, "bader_charges_e": {"O99": -1.36, "Ti136": 2.12}, "gap_eV": {"r²SCAN+rVV10": 1.04, "HSE06-D3(BJ)": 2.17}, "dipole_e_Å": -0.6}], "notes_on_the_results": {"doubts": ["The search met a form of the layer that lies 0.30 eV below the one that it was given, and its energies count from that."]}}, {"sort": "exchange of its Cl with the face's O–H, at another place", "equation": "O–H* + TiCl₄ → O–TiCl₃* + HCl", "outcome": "DFT converged a saddle, which in the learned potential leads from the whole precursor to the products. On the way in between the inhibitors, the potential found no hump that lay above both its own top of the reaction and a level 1.1 eV under the gas.", "values": [{"quantity": "energy of the saddle, from the layer and the gas apart", "eV": {"r²SCAN+rVV10": 0.36, "HSE06-D3(BJ)": 0.32, "optB88-vdW": 0.21, "rev-vdW-DF2": 0.46}, "agreement": "The slab's 4 methods with dispersion agree on the sign, and span 0.25 eV, or 69% of r²SCAN+rVV10's value."}, {"quantity": "barrier, from the bound precursor to the saddle", "eV": {"r²SCAN+rVV10": 0.91, "HSE06-D3(BJ)": 0.91, "optB88-vdW": 0.72, "rev-vdW-DF2": 0.72}, "agreement": "The slab's 4 methods with dispersion span 0.19 eV, or 21% of r²SCAN+rVV10's value."}, {"quantity": "reaction energy with all the products on the surface, from the layer and the gas apart", "eV": {"r²SCAN+rVV10": -0.11, "HSE06-D3(BJ)": -0.27, "optB88-vdW": -0.31, "rev-vdW-DF2": -0.01}, "agreement": "The slab's 4 methods with dispersion agree on the sign, and span 0.30 eV, or 273% of r²SCAN+rVV10's value."}, {"quantity": "reaction energy with its last product in the gas, from the layer and the gas apart", "eV": {"r²SCAN+rVV10": 0.2, "HSE06-D3(BJ)": 0.06, "optB88-vdW": 0.08, "rev-vdW-DF2": 0.25}, "agreement": "The slab's 4 methods with dispersion agree on the sign, and span 0.19 eV, or 95% of r²SCAN+rVV10's value."}], "states": [{"state": "the reaction's top", "energy_eV": 0.36, "lengths_Å": {"H98–Cl138": 1.45, "Ti136–O97": 1.97, "O97–H98": 1.35, "Ti136–Cl138": 2.71}, "height_of_its_Ti_above_the_undisturbed_layer's_highest_heavy_atom_Å": -1.6, "bonded_neighbours_Å": {"O97": "Si74 1.63, Ti136 1.97", "H98": "Cl138 1.45", "Ti136": "O97 1.97, Cl137 2.18, Cl140 2.20, Cl139 2.20, Cl138 2.71", "Cl138": "H98 1.45, Ti136 2.71"}, "bader_charges_e": {"O97": -1.41, "H98": 0.5, "Ti136": 2.11, "Cl138": -0.54}, "gap_eV": {"r²SCAN+rVV10": 0.68, "HSE06-D3(BJ)": 1.8}, "dipole_e_Å": -0.46}, {"state": "the products on the surface", "energy_eV": -0.11, "lengths_Å": {"H98–Cl138": 1.3, "Ti136–O97": 1.78, "O97–H98": 5.35, "Ti136–Cl138": 5.33}, "height_of_its_Ti_above_the_undisturbed_layer's_highest_heavy_atom_Å": -1.2, "bonded_neighbours_Å": {"O97": "Si74 1.63, Ti136 1.78", "H98": "Cl138 1.30", "Ti136": "O97 1.78, Cl137 2.18, Cl140 2.19, Cl139 2.19", "Cl138": "H98 1.30"}, "bader_charges_e": {"O97": -1.34, "H98": 0.35, "Ti136": 2.11, "Cl138": -0.36}, "gap_eV": {"r²SCAN+rVV10": 1.15, "HSE06-D3(BJ)": 2.25}, "dipole_e_Å": -0.39}, {"state": "the surface without what leaves", "energy_eV": 0.2, "lengths_Å": {"Ti136–O97": 1.78}, "height_of_its_Ti_above_the_undisturbed_layer's_highest_heavy_atom_Å": -1.1, "bonded_neighbours_Å": {"O97": "Si74 1.64, Ti136 1.78", "Ti136": "O97 1.78, Cl137 2.18, Cl140 2.19, Cl139 2.20"}, "bader_charges_e": {"O97": -1.34, "Ti136": 2.11}, "gap_eV": {"r²SCAN+rVV10": 1.22, "HSE06-D3(BJ)": 2.32}, "dipole_e_Å": -0.3}], "notes_on_the_results": {"doubts": ["The search met a form of the layer that lies 0.30 eV below the one that it was given, and its energies count from that."]}}], "rates": {"celsius": [150, 250, 350], "gas_pressure_Pa": 10, "log10_collisions_with_a_site_per_second": [4.3, 4.2, 4.2], "the_whole_molecule": {"vibrations": "estimated", "entropy_of_adsorption_J_per_mol_K_at_250_C_and_1_bar": -173, "desorption": {"log10_prefactor_per_second_at_250_C": 17.0, "arrhenius_activation_energy_eV_at_250_C": {"r²SCAN+rVV10": 0.57, "optB88-vdW": 0.52, "HSE06-D3(BJ)": 0.6}, "log10_rate_constant_per_second": {"r²SCAN+rVV10": [10.2, 11.5, 12.4], "rev-vdW-DF2": ["at once", "at once", "at once"], "optB88-vdW": [10.8, 12.0, 12.8], "HSE06-D3(BJ)": [9.8, 11.2, 12.1]}}, "log10_share_of_sites_taken_if_it_did_not_react": {"r²SCAN+rVV10": [-6.0, -7.3, -8.2], "rev-vdW-DF2": [-9.3, -10.1, -10.5], "optB88-vdW": [-6.5, -7.8, -8.6], "HSE06-D3(BJ)": [-5.6, -7.0, -8.0], "spread": [3.7, 3.1, 2.5]}}, "reactions": [{"equation": "O–H* + TiCl₄ → O–TiCl₃* + HCl", "vibrations": "estimated", "over_its_transition_state_from_the_bound_molecule": {"log10_prefactor_per_second_at_250_C": 13.1, "arrhenius_activation_energy_eV_at_250_C": {"r²SCAN+rVV10": 0.52, "rev-vdW-DF2": 0.46, "optB88-vdW": 0.47, "HSE06-D3(BJ)": 0.56}, "log10_rate_constant_per_second": {"r²SCAN+rVV10": [6.9, 8.1, 8.9], "rev-vdW-DF2": [7.6, 8.6, 9.4], "optB88-vdW": [7.5, 8.5, 9.3], "HSE06-D3(BJ)": [6.4, 7.6, 8.5], "spread": [1.2, 1.0, 0.9]}}, "log10_reverse_rate_constant_per_second": {"r²SCAN+rVV10": [11.2, 11.5, 11.8], "rev-vdW-DF2": [10.9, 11.3, 11.6], "optB88-vdW": [10.7, 11.2, 11.5], "HSE06-D3(BJ)": [10.8, 11.2, 11.5], "spread": [0.5, 0.3, 0.3]}, "desorption_of_its_by_product": {"log10_prefactor_per_second_at_250_C": 15.2, "arrhenius_activation_energy_eV_at_250_C": {"r²SCAN+rVV10": 0.28, "optB88-vdW": 0.28}, "log10_rate_constant_per_second": {"r²SCAN+rVV10": [11.8, 12.5, 12.9], "rev-vdW-DF2": [12.8, "at once", "at once"], "optB88-vdW": [11.8, 12.5, 12.9], "HSE06-D3(BJ)": [12.7, "at once", "at once"], "spread": [1.0, null, null]}}, "log10_chance_that_a_colliding_molecule_reacts_before_it_leaves": {"r²SCAN+rVV10": [-3.4, -3.5, -3.5], "rev-vdW-DF2": [-6.0, -5.6, -5.4], "optB88-vdW": [-3.3, -3.5, -3.5], "HSE06-D3(BJ)": [-3.5, -3.6, -3.6], "spread": [2.7, 2.1, 1.9]}, "log10_rate_per_site_per_second_if_it_were_the_only_reaction": {"r²SCAN+rVV10": [0.9, 0.7, 0.6], "rev-vdW-DF2": [-1.7, -1.4, -1.2], "optB88-vdW": [0.9, 0.7, 0.7], "HSE06-D3(BJ)": [0.8, 0.6, 0.6], "spread": [2.6, 2.1, 1.9]}}, {"equation": "O–[C₄H₁₂NSi]* + TiCl₄ → O–TiCl₃* + [C₄H₁₂NSi]Cl, where the inhibitor's group is in square brackets", "vibrations": "estimated", "over_its_transition_state_from_the_bound_molecule": {"log10_prefactor_per_second_at_250_C": 13.1, "log10_rate_constant_per_second": {"r²SCAN+rVV10": [-9.2, -4.9, -2.0], "rev-vdW-DF2": [-6.7, -3.0, -0.4], "optB88-vdW": [-6.6, -2.9, -0.3], "HSE06-D3(BJ)": [-9.4, -5.1, -2.2], "spread": [2.8, 2.2, 1.9]}}, "log10_rate_per_site_per_second_if_it_were_the_only_reaction": {"r²SCAN+rVV10": [-15.1, -12.2, -10.3], "rev-vdW-DF2": [-16.1, -13.0, -10.9], "optB88-vdW": [-13.1, -10.6, -8.9], "HSE06-D3(BJ)": [-14.9, -12.1, -10.1], "spread": [3.0, 2.4, 2.0]}}, {"equation": "O–H* + TiCl₄ → O–TiCl₃* + HCl, at another place", "vibrations": "calculated and estimated", "over_its_transition_state_from_the_bound_molecule": {"log10_prefactor_per_second_at_250_C": 13.1, "log10_rate_constant_per_second": {"r²SCAN+rVV10": [2.4, 4.4, 5.8], "rev-vdW-DF2": [4.6, 6.2, 7.3], "optB88-vdW": [4.7, 6.3, 7.4], "HSE06-D3(BJ)": [2.4, 4.4, 5.8], "spread": [2.3, 1.9, 1.6]}}, "log10_rate_per_site_per_second_if_it_were_the_only_reaction": {"r²SCAN+rVV10": [-3.6, -2.9, -2.4], "rev-vdW-DF2": [-4.8, -3.9, -3.2], "optB88-vdW": [-1.8, -1.5, -1.2], "HSE06-D3(BJ)": [-3.2, -2.6, -2.1], "spread": [3.0, 2.4, 2.0]}}]}}, "run_times": ["annealing of the layer with the learned potential PET-MAD and D3(BJ), 2 runs (135 to 152 atoms): 984 to 1,276 s each on 16 vCPUs (AMD EPYC).", "search for the precursor's poses on the layer with the learned potential PET-MAD and D3(BJ), 2 runs (140 to 157 atoms): 863 to 883 s each on 16 vCPUs (AMD EPYC).", "search for the precursor's reaction in the layer with the learned potential PET-MAD and D3(BJ), 5 runs (140 to 157 atoms): 1,614 to 3,344 s each on 16 vCPUs (AMD EPYC, Intel Xeon).", "r²SCAN+rVV10 relaxation of a molecule in the DFT code, with the learned potential PET-MAD choosing the steps, 4 runs (2 to 19 atoms): 15 to 66 s each on 8 vCPUs (AMD EPYC).", "r²SCAN+rVV10 single point of a molecule in the DFT code, with a search for lower electronic states, 4 runs (2 to 19 atoms): 16 to 60 s each on 8 vCPUs (AMD EPYC).", "r²SCAN+rVV10 relaxation, with the learned potential PET-MAD choosing the steps, 30 runs (121 to 157 atoms): 20 to 424 s each on 16 vCPUs (AMD EPYC, Intel Xeon).", "anneals by molecular dynamics, and relaxations with a learned potential, and not DFT, 9 runs (140 to 157 atoms): 36 to 186 s each on one shared H100.", "r²SCAN+rVV10 single point, with a search for lower electronic states, 23 runs (121 to 157 atoms): 66 to 235 s each on 16 vCPUs (AMD EPYC, Intel Xeon).", "r²SCAN+rVV10 search for a saddle in the DFT code, with the learned potential PET-MAD choosing the steps, 8 runs (140 to 157 atoms): 66 to 535 s each on 16 vCPUs (AMD EPYC, Intel Xeon).", "rev-vdW-DF2 single point, with a search for lower electronic states, 6 runs (135 to 152 atoms): 42 to 101 s each on 16 vCPUs (AMD EPYC, Intel Xeon).", "optB88-vdW single point, with a search for lower electronic states, 6 runs (135 to 152 atoms): 43 to 121 s each on 16 vCPUs (AMD EPYC, Intel Xeon).", "HSE06-D3(BJ) single point, with a search for lower electronic states (152 atoms): 14 s on one H200.", "rev-vdW-DF2 single point of a molecule in the DFT code, with a search for lower electronic states, 4 runs (2 to 19 atoms): 15 to 47 s each on 8 vCPUs (AMD EPYC).", "optB88-vdW single point of a molecule in the DFT code, with a search for lower electronic states, 4 runs (2 to 19 atoms): 11 to 45 s each on 8 vCPUs (AMD EPYC).", "HSE06-D3(BJ) single point of a molecule in the DFT code, with a search for lower electronic states, 2 runs (2 to 5 atoms): 14 to 22 s each on 8 vCPUs (AMD EPYC).", "HSE06-D3(BJ) single point of a molecule in the DFT code, with a search for lower electronic states, 2 runs (19 atoms): 9 to 15 s each on one H200.", "rev-vdW-DF2 single points on 7 structures in the DFT code, with a search for lower electronic states, 2 runs (140 to 157 atoms): 278 to 615 s each on 16 vCPUs (AMD EPYC, Intel Xeon).", "optB88-vdW single points on 7 structures in the DFT code, with a search for lower electronic states, 2 runs (140 to 157 atoms): 424 to 721 s each on 16 vCPUs (AMD EPYC, Intel Xeon).", "HSE06-D3(BJ) single points on 7 structures in the DFT code, with a search for lower electronic states, 2 runs (140 to 157 atoms): 101 to 111 s each on one H100.", "r²SCAN+rVV10 force constants by finite differences in the DFT code, 8 runs (135 to 157 atoms): 220 to 564 s each on 16 vCPUs (AMD EPYC, Intel Xeon).", "r²SCAN+rVV10 force constants by finite differences in the DFT code (5 atoms): 97 s on 8 vCPUs (AMD EPYC).", "HSE06-D3(BJ) single point, with a search for lower electronic states (135 atoms): 17 s on one H100.", "rev-vdW-DF2 single points on 10 structures in the DFT code, with a search for lower electronic states (140 atoms): 432 s on 16 vCPUs (AMD EPYC).", "optB88-vdW single points on 10 structures in the DFT code, with a search for lower electronic states (140 atoms): 628 s on 16 vCPUs (Intel Xeon).", "HSE06-D3(BJ) single points on 10 structures in the DFT code, with a search for lower electronic states (140 atoms): 150 s on one H100.", "HSE06-D3(BJ) single point, with a search for lower electronic states, 4 runs (138 to 140 atoms): 191 to 700 s each on 16 vCPUs (AMD EPYC, Intel Xeon)."]}